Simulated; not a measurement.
{"subject": "Segregation of Sc in place of Al to the coincidence interface of Al3Sc(111) with Ti-terminated TiN(111)", "series": ["Guests in place of Al at the coincidence interface of Al3Sc(111) with Ti-terminated TiN(111), in which the guest changes", "Sc in place of Al at the interfaces of Al3Sc (L12), in which the other material or the faces that meet changes"], "method": "Plane-wave PAW r²SCAN, at a cutoff of 510 eV, with no spin–orbit coupling, zero-point energy or entropy. The periodic cell has 156 sites and one guest for every 0.87 nm² of the interface, 10.0 Å from its images. Its size is fixed, and its second interface, whose atoms are held, is 14.3 Å away across the Al3Sc. The learned potential PET-MAD proposed forms at the interface from 20 starts. r²SCAN relaxed 2 of those forms, mostly the likeliest to be lowest. The perfect crystal, in a cell of 108 sites, was searched likewise. A guest beside a vacancy wasn't tried, and a large one may lie lower there. Nor was it tried on the sites of the TiN or inside that, where it may lie lower. Relaxations ran to 0.015 eV/Å, looser than the program's default, on 4 k-points with a Gaussian smearing of 0.25 eV. Each energy is a single point on 28 k-points, at a smearing of 0.15 eV, with a search for lower electronic states, extrapolated to no smearing. In those the program solves a few k-points and interpolates to the rest, which isn't its default, and the search's trials take a coarser mesh. The other cells' meshes are about as dense. The other methods are such single points on r²SCAN's lowest structures, scaled to their own volume of Al3Sc: PBEsol (480 eV, lengths × 0.9961) and RPBE (480 eV, lengths × 1.0128). Neighbours are an element's atoms up to 1.25 times as far as its nearest. A Bader charge is left out where the program warned that the basins are ill-defined. A segregation energy is a form's energy less that of the guest's lowest form in the perfect crystal, so a negative one means that the interface binds it. Whether the guest would dissolve or precipitate isn't tested.", "known_errors": "In our tests on 6 cases at interfaces, twice the area moved the lowest segregation energy by 0.04 eV on average (8% of the mean size, and at most 0.11 eV), and the change in the work of separation by 0.07 eV on average (8% of the mean size, and at most 0.18 eV). Harder searches on other potentials found a form over 0.05 eV lower, in the bulk or at the interface, in none of 20 random cases, and on the faces in 4 of 20. None of those tests had a compound wire or SiO2. ", "lab_check": "Too few measurements could be compared to pass or fail our segregation energies at interfaces. Against the only one, a loosely measured enthalpy at Al's interface with Al₂O₃, r²SCAN bound the guest too weakly, by 57% of the measured size.", "clean_interface": {"method": "r²SCAN", "surface_cells_of_wire_and_partner": [1, 4], "angle_between_their_shortest_lattice_vectors_deg": 0.0, "wire_strain_percent": 0, "partner_principal_strains_percent": [-3.4, -3.4], "wire_thickness_A": 14.3, "partner_thickness_A": 9.7, "wire_atoms_in_a_full_layer": 12, "wire_atoms_added_at_the_interface": 0, "wires_outer_layers": [{"atoms": 12, "spacing_from_the_partners_first_layer_A": 2.33}], "pairs_across_the_interface": {"Al-N": {"shortest_A": 3.82}, "Al-Ti": {"shortest_A": 2.82, "within_3.37_A": {"pairs_per_nm2": 31.1, "mean_A": 2.82}}, "Sc-N": {"shortest_A": 4.02}, "Sc-Ti": {"shortest_A": 3.0, "within_3.96_A": {"pairs_per_nm2": 10.4, "mean_A": 3.0}}}, "work_of_separation_J_m2": 3.97, "work_of_parting_one_layer_within_the_wire_J_m2": 2.72, "found_by": "learned potentials' searches over translations and the number of the wire's formula units, with the lowest forms relaxed in r²SCAN. The orientation and termination were chosen, and the interface was kept sharp."}, "in_the_perfect_crystal": [{"form": "in place of Al", "r²SCAN": {"site_without_the_guest": {"neighbours": "4 Sc at a mean 2.89 Å and 8 Al at a mean 2.89 Å", "Voronoi_volume_A3": 17.1}, "guest_to_neighbours_A": {"Al": [2.9, 2.9, 2.9, 2.9, 2.91, 2.91, 2.91, 2.91], "Sc": [2.97, 2.97, 2.97, 2.97]}, "guest_Voronoi_volume_A3": 17.7, "largest_move_of_the_host_A": 0.08, "guest_Bader_charge_e": 1.22, "guest_Hirshfeld_moment_muB": 0.0}, "PBEsol": {"guest_Hirshfeld_moment_muB": 0.0}, "RPBE": {"guest_Hirshfeld_moment_muB": 0.0}}], "at_the_interface": [{"form": "in place of Al, 3.6 Å from the plane", "such_places_per_nm2": 10.37, "r²SCAN": {"site_without_the_guest": {"neighbours": "4 Sc at a mean 2.87 Å and 8 Al at a mean 2.91 Å", "Voronoi_volume_A3": 17.2}, "guest_to_neighbours_A": {"Sc": [2.87, 2.96, 2.97, 2.99], "Al": [2.89, 2.89, 2.94, 2.94, 2.95, 2.95, 2.95, 2.95]}, "guest_Voronoi_volume_A3": 17.9, "largest_move_of_the_host_A": 0.1, "guest_Hirshfeld_moment_muB": 0.0, "segregation_energy_eV": -0.11}, "PBEsol": {"guest_Hirshfeld_moment_muB": 0.0}, "RPBE": {"guest_Hirshfeld_moment_muB": 0.0}}, {"form": "in place of Al, 1.1 Å from the plane", "such_places_per_nm2": 10.37, "r²SCAN": {"site_without_the_guest": {"neighbours": "6 Al at a mean 2.91 Å, 3 Ti at a mean 2.82 Å, 3 Sc at a mean 2.93 Å and 3 N at a mean 3.84 Å", "Voronoi_volume_A3": 17.1}, "guest_to_neighbours_A": {"Al": [2.86, 2.86, 2.96, 2.96, 2.96, 2.96], "Ti": [2.91, 2.92, 2.92], "Sc": [2.95, 2.96, 3.02], "N": [3.92, 3.92, 3.92, 4.87, 4.87, 4.88]}, "guest_Voronoi_volume_A3": 17.9, "largest_move_of_the_host_A": 0.1, "guest_Hirshfeld_moment_muB": 0.0, "segregation_energy_eV": 0.24}}], "lowest_form": {"segregation_energy_eV": {"r²SCAN": -0.11, "PBEsol": -0.08, "RPBE": -0.06}, "agreement": "The methods agree on the sign. In r²SCAN, PBEsol and RPBE the interface binds the guest. They span 0.05 eV, or 45% of the largest."}, "cohesion": {"method": "The cell is parted between its two materials by 13 Å of vacuum, with a dipole correction, and relaxed. The change in the work of separation is the guest's energy on the faces less that in its lowest form at the interface (Rice and Wang's measure), so a positive one strengthens it and a negative one embrittles it. This is ideal brittle parting, with no plasticity, and it matters only as far as the guest gathers there. r²SCAN relaxed 2 of the potential's forms on the faces. The two materials stay joined at the cell's second interface.", "lab_check": "This sort missed its lab check, of the sign of a guest's effect on adhesion. With the guest in the lowest form that counted on either face, r²SCAN (in some cases r²SCAN+rVV10) had the right sign in 12 of 13 cases where it lowers a measured adhesion, and in 6 of 11 where it raises one (3 of 11 before we found values on oxides' faces unsound, and stopped counting them). With the guest kept on the wire's face those were 9 of 13 and 9 of 11. Most of the measurements are loose, and a bare face can be far more reactive than a real one.", "doubts": ["Some of these results are doubtful; see the notes after them."], "with_the_guest_on_the_face_of_the_wire": {"form": "in place of Al, 0.3 Å beyond the outermost plane of the face of Al3Sc", "r²SCAN": {"site_without_the_guest": {"neighbours": "6 Al at a mean 2.91 Å and 3 Sc at a mean 2.94 Å"}, "guest_off_that_site_A": 0.31, "guest_to_neighbours_A": {"Al": [2.97, 2.97, 3.0, 3.0, 3.18, 3.18], "Sc": [2.97, 2.97, 3.25]}, "largest_move_of_the_host_A": 0.12, "guest_Bader_charge_e": 1.12, "guest_Hirshfeld_moment_muB": 0.54, "change_in_work_function_eV": -0.29, "segregation_energy_eV": -0.68}, "PBEsol": {"guest_Hirshfeld_moment_muB": 0.0}, "RPBE": {"guest_Hirshfeld_moment_muB": 0.31}, "change_in_work_of_separation_eV_per_guest": {"r²SCAN": -0.58, "PBEsol": -0.41, "RPBE": -0.38}, "at_this_coverage": {"r²SCAN": {"J_m2": -0.11, "percent_of_the_clean_work": -2.7}}, "agreement": "The methods agree on the sign. In r²SCAN, PBEsol and RPBE it lowers the work of this parting, which may not be the easiest. They span 0.20 eV, or 34% of the largest."}, "with_the_guest_on_the_face_of_the_other_material": "No form there counted, so there's no value, though that parting may be the easier one.", "notes_on_the_results": {"doubts": ["In r²SCAN, PBEsol and RPBE, on the faces, the cell without the guest is magnetic, and the guest can change its moments.", "The clean Al3Sc parts more easily within itself, so this isn't where the joint would break, and its own atoms may also gain by staying on the other face."]}}, "structure": {"about": "The lowest form at the interface, relaxed in r²SCAN, in Å, from the guest outwards. The interface is normal to z.", "cell": [[8.669, 5.005, 0.0], [-8.669, 5.005, 0.0], [0.0, 0.0, 23.978]], "atoms": "Sc 0.00 0.00 0.00; Sc -1.50 0.87 2.28; Al 1.44 -2.51 -0.07; Al 2.89 0.01 -0.07; Al -2.94 -0.02 -0.02; Al -1.45 2.55 -0.02; Al 0.00 1.68 -2.42; Al 1.42 0.82 2.45; Al 0.00 -1.65 2.45; Al -1.46 -0.84 -2.42; Sc -1.50 -2.56 -0.02; Sc 1.46 2.58 -0.02; Sc 1.47 -0.85 -2.46; Al 2.81 -1.62 2.43; Al 2.86 1.68 -2.41; Al -0.02 -3.32 -2.42; Al -2.90 1.67 -2.41; Al -0.06 3.37 2.44; Al -2.95 -1.63 2.44; Ti -0.02 0.01 4.75; Sc 4.32 0.86 2.24; Sc 1.41 -4.18 2.24; Sc 4.32 -2.50 -0.03; Al -4.36 -2.47 -0.03; Al 4.33 -0.84 -2.42; Al 2.89 -3.34 -2.42; Al 1.43 4.18 -2.42; Sc -4.36 -0.83 -2.40; Al 1.42 0.85 -4.78; Al -0.03 -1.66 -4.78; Al -4.37 0.80 2.44; Sc -1.47 0.84 -4.80; Ti 1.42 2.52 4.68; Ti -1.47 -2.49 4.68; Ti 2.85 0.01 4.73; Ti 1.42 -2.48 4.73; Ti -1.47 2.52 4.74; Ti -2.92 0.01 4.74; Al 5.77 -0.02 -0.04; Al -5.77 0.02 -0.04; Al -0.02 3.34 -4.77; Al -2.91 -1.66 -4.77; Al 2.89 -1.67 -4.79; N 1.42 -0.82 5.90; N -0.02 1.69 5.90; N -1.47 -0.83 5.90; Al -5.75 -1.63 2.45; Al 5.76 1.68 -2.42; Al 5.79 -1.62 2.44; Al 2.87 3.35 -4.78; Sc 4.31 0.84 -4.79; Sc 1.42 -4.16 -4.79; Al -4.35 0.85 -4.78; N 2.86 1.69 5.90; N -0.03 -3.32 5.90; N -2.92 1.69 5.90; Ti 4.31 -2.49 4.67; Ti -4.36 -2.48 4.74; Al -0.04 0.02 -7.15; Ti 1.42 0.85 7.13; Ti -0.02 -1.66 7.13; Ti -1.47 0.85 7.13; N 4.31 -0.83 5.90; N 2.87 -3.32 5.90; N 1.42 4.18 5.90; N -2.91 -3.32 5.90; N -4.36 -0.82 5.91; Ti 5.76 0.01 4.74; Ti -5.80 0.01 4.74; Sc 7.21 -0.81 -2.40; Al 7.20 0.79 2.45; Al 5.76 -1.66 -4.78; Al -1.47 2.49 -7.14; Al -2.89 0.02 -7.14; Al 2.89 0.02 -7.15; Al 1.42 -2.52 -7.15; Sc 1.42 2.51 -7.16; Sc -1.47 -2.49 -7.16; Ti 2.86 -1.65 7.13; Ti -0.03 3.35 7.13; Ti -2.92 -1.65 7.13; Ti 4.31 0.85 7.13; Ti 1.42 -4.16 7.13; Ti 2.87 3.35 7.13; Ti -4.36 0.84 7.13; N -0.03 0.01 8.41; Al 8.63 0.00 -0.04; Al 7.20 0.85 -4.78; Al 4.31 2.49 -7.14; Al 0.00 -4.98 -7.14; Sc 4.32 -2.49 -7.16; N 2.86 0.01 8.41; N 1.42 -2.49 8.41; N 1.42 2.52 8.41; N -1.47 -2.49 8.41; N -1.47 2.52 8.41; N -2.92 0.01 8.41; Al 5.74 0.02 -7.14; Al -5.82 0.02 -7.14; Ti 5.76 -1.65 7.13; N 7.20 -0.82 5.91; Sc 1.42 -0.82 -9.41; Al -0.07 1.65 -9.60; Al -1.47 -0.77 -9.60; N 4.31 -2.49 8.41; N 4.31 2.51 8.41; Ti 1.42 -0.82 9.69; Ti -0.03 1.68 9.68; Ti -1.47 -0.82 9.68; Ti 8.64 0.01 4.74; Al -2.87 1.65 -9.60; Ti 7.20 0.85 7.13; Al 2.91 1.65 -9.60; Al 0.02 -3.35 -9.60; N 5.75 0.01 8.41; N -5.80 0.01 8.41; Ti 2.87 1.68 9.68; Ti -0.02 -3.32 9.68; Ti -2.91 1.68 9.68; Sc -4.36 -0.82 -9.41; Al 4.31 -0.77 -9.60; Al 2.82 -3.35 -9.60; Ti 4.31 -0.82 9.68; Ti 2.86 -3.33 9.68; Ti -4.36 -0.82 9.69; N 1.42 0.85 10.91; N -0.03 -1.66 10.91; N -1.47 0.85 10.91; Al 5.71 1.65 -9.60; Ti 5.75 1.68 9.68; N 2.87 -1.66 10.91; N -0.02 3.34 10.91; N -2.91 -1.66 10.91; N 4.31 0.85 10.91; N 1.42 -4.16 10.91; N 2.86 3.34 10.91; N -1.47 -4.15 10.91; N -4.36 0.85 10.91; Sc 7.20 -0.82 -9.41; Ti -0.03 0.01 -11.90; Al -7.25 -0.77 -9.60; N 8.64 0.01 8.41; Ti 7.20 -0.82 9.69; Ti -7.25 -0.82 9.68; Ti 1.42 2.51 -11.84; Ti -1.47 -2.49 -11.84; Ti 2.87 0.01 -11.90; Ti 1.42 -2.50 -11.90; Ti -1.47 2.51 -11.90; Ti -2.91 0.01 -11.90; N 5.75 -1.66 10.91; Ti 4.31 -2.49 -11.84; Ti 4.31 2.51 -11.90; Ti -0.02 -4.99 -11.90; Ti 5.75 0.01 -11.90; Ti -5.81 0.02 -11.90"}, "run_times": ["relaxations with the learned potential PET-MAD, which propose the guest's sites, 3 runs (108 to 156 atoms): 72 to 109 s each on 16 vCPUs (AMD EPYC).", "r²SCAN relaxation, 6 runs (108 to 156 atoms): 79 to 338 s each on 8 vCPUs (AMD EPYC, Intel Xeon).", "r²SCAN single point, with a search for lower electronic states, in the DFT code, 2 runs (108 atoms): 355 to 946 s each on 8 vCPUs (AMD EPYC).", "PBEsol stresses of the perfect crystal, for its lattice, in the DFT code (4 atoms): 5 s on 16 vCPUs (AMD EPYC).", "PBEsol single point, with a search for lower electronic states, in the DFT code, 2 runs (108 atoms): 137 to 152 s each on 8 vCPUs (AMD EPYC).", "RPBE stresses of the perfect crystal, for its lattice, in the DFT code (4 atoms): 5 s on 16 vCPUs (AMD EPYC).", "RPBE single point, with a search for lower electronic states, in the DFT code, 2 runs (108 atoms): 166 to 293 s each on 8 vCPUs (AMD EPYC).", "r²SCAN single point, with a search for lower electronic states, in the DFT code, 4 runs (156 atoms): 36 to 145 s each on one H200.", "r²SCAN single point, with a search for lower electronic states, in the DFT code, 2 runs (156 atoms): 669 to 897 s each on 16 vCPUs (AMD EPYC).", "PBEsol single point, with a search for lower electronic states, in the DFT code (156 atoms): 394 s on 16 vCPUs (AMD EPYC).", "PBEsol single point, with a search for lower electronic states, in the DFT code, 4 runs (156 atoms): 19 to 53 s each on one H200.", "RPBE single point, with a search for lower electronic states, in the DFT code (156 atoms): 444 s on 16 vCPUs (AMD EPYC).", "RPBE single point, with a search for lower electronic states, in the DFT code, 4 runs (156 atoms): 28 to 69 s each on one H200.", "r²SCAN relaxation, 2 runs (156 atoms): 19 to 30 s each on one H200.", "r²SCAN relaxation, 2 runs (156 atoms): 747 to 758 s each on 16 vCPUs (AMD EPYC)."]}